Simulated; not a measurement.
{"formula": "Rh5PdGa6", "space_group": "Immm", "property": "orbital make-up of the electronic states", "method": {"name": "r²SCAN, with Löwdin's projections of the states", "program": "our DFT code", "known_error": "In our tests on 61 crystals, our DFT code and VASP agreed within 0.05 eV on a centre and 1 point on a share nine times in ten, but another choice of orbitals often changes a share by 10 to 60% of itself, and typically moves a centre by 0.1 eV, or by 0.3 for an early metal's d and 0.7 for a metal's p."}, "notes": ["Our DFT code projects the states on free atoms' orbitals, made orthogonal by Löwdin's method, and our own script averages over energy, so counts and shares are approximate.", "A shell's centre is the mean energy of the middle 80% of its filled states, over all its element's atoms, and its marks are the means around their 10% and 90% points. Its count includes its share of the bonds, so a formally empty shell has one too.", "Energies are from the Fermi level, and states are counted down to −12 eV, or −17 for Ga 4s and Ga 4p. A shell may have gaps between its marks, so its centre is a mean and needn't be a level. Weight in a distant band can pull a mark far out, and the centre too.", "Densities of states are of both spins, and are converged to about 5%, except beside narrow peaks and in dips. Those at the Fermi level are averaged over about 0.1 eV, so beside a steep edge they take in its tail.", "The rest of the states lies in shells that aren't named, such as most elements' outer s, or in no orbital, as between the atoms. Most metals' empty p shells aren't projected on, so their neighbours' counts and shares take in part of that weight."], "structure": {"cell": {"a": 4.298, "b": 5.925, "c": 12.918}, "sites": [["Rh", "2a", 0, 0, 0], ["Rh", "4i", 0, 0, 0.333], ["Rh", "4j", 0.5, 0, 0.164], ["Pd", "2d", 0.5, 0, 0.5], ["Ga", "4h", 0, 0.252, 0.5], ["Ga", "8l", 0, 0.2487, 0.1687]], "relaxed_in": "r²SCAN", "starting_structure": "a calculated one from the Alexandria database"}, "values": {"filled_shells": {"Rh 4d": {"electrons_per_atom": 8.4, "centre_eV": -3.16, "lower_mark_eV": -5.7, "upper_mark_eV": -1.5}, "Pd 4d": {"electrons_per_atom": 9.3, "centre_eV": -4.13, "lower_mark_eV": -6.2, "upper_mark_eV": -2.2}, "Ga 4s": {"electrons_per_atom": 1.0, "centre_eV": -8.2, "lower_mark_eV": -10.4, "upper_mark_eV": -4.4}, "Ga 4p": {"electrons_per_atom": 2.0, "centre_eV": -4.86, "lower_mark_eV": -8.9, "upper_mark_eV": -1.6}}, "states_at_the_fermi_level_per_eV_per_atom": 0.49, "mean_states_per_eV_per_atom_in_ranges_from_the_fermi_level": {"−1.5 to 0 eV": 0.28, "−0.3 to 0 eV": 0.43, "0 to 0.3 eV": 0.52, "0 to 1.5 eV": 0.42}, "shares_at_the_fermi_level_percent": {"Rh 4d": 56, "Ga 4p": 24, "Ga 4s": 8, "Pd 4d": 7, "the rest": 6}, "states_at_the_fermi_level_per_eV_per_atom_of_its_element": {"Rh 4d": 0.66, "Pd 4d": 0.4, "Ga 4s": 0.074, "Ga 4p": 0.24}}, "ground_state": {"method": "r²SCAN", "program": "our DFT code", "energy_above_hull_meV_per_atom": 37, "magnetic_order": "none"}, "notes_on_the_results": {"notes": ["Within 1.5 eV of the Fermi level the density of states, per eV and atom and averaged over about 0.1 eV, is highest (0.59) at +0.40 eV. It stays above half of that from −0.28 to +1.48 eV. Within 1.5 eV of the Fermi level it is lowest (0.17) at −0.60 eV."]}, "run_times": {"this_property": ["Our DFT code, r²SCAN single point with density of states (12 atoms, 9×9×9 k-mesh, 16×16×16 k-mesh for the density of states): 45 s on 16 vCPUs (AMD EPYC)."]}}